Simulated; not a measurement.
{"formula": "HoCuIn", "space_group": "P-62m", "property": "surface energy and work function", "of": {"face": "(1 0 -1 0)", "terminations": ["HoCuIn, with In at 1.65 Å beneath it as cut", "In, with Cu at 0.50 Å beneath it as cut"]}, "method": {"name": "r²SCAN on a slab", "program": "our DFT code", "known_error": "In our r²SCAN tests, work functions were 0.2 eV too low on average and up to 0.7 (37 faces of 16 crystals), and five elements' mean surface energies within 21% of measurement; compounds' are untested."}, "notes": ["The surface stress is rough: in our test on one face of a metal, it went from 0.8 to 1.9 N/m with the mesh and the thickness.", "The slab's two sides differ, so its energy and stress are their means, and any pair of numbers is in the order of the terminations.", "The slab is bare and stoichiometric. A learned potential (PET-OMat) chose its cut and starting positions, from which r²SCAN relaxed it, with its middle held. A reconstruction may have been missed, and no other thickness was tried.", "The remaining notes are on the crystal's structure and ground state.", "Ho is calculated as trivalent, with its 4f electrons held in the core, so their moment and levels are left out. Its PAW file is pslibrary's, regenerated with an added f projector that was set by agreement with VASP."], "values": {"mean_surface_energy_J_per_m2": 1.43, "work_function_eV": [4.03, 4.37], "mean_tensile_surface_stress_averaged_over_directions_N_per_m": 0.9, "outer_atoms_move_out_from_slab_middle_A": [{"Cu": -0.16, "Ho": -0.16, "In": 0.18}, {"In": 0.09}]}, "structure": {"cell": {"a": 7.445, "c": 3.84}, "sites": [["Ho", "3f", 0.4097, 0, 0], ["Cu", "1a", 0, 0, 0], ["Cu", "2d", "1/3", "2/3", 0.5], ["In", "3g", 0.7439, 0, 0.5]], "relaxed_in": "r²SCAN", "starting_structure": "a calculated one from the Materials Project", "slab": {"atoms": 18, "thickness_A": 12.9, "surface_cell": {"a": 3.84, "b": 7.45, "gamma": 90.0}}}, "ground_state": {"method": "r²SCAN", "program": "our DFT code", "energy_above_hull_meV_per_atom": 0, "magnetic_order_without_4f_moments": "none"}, "notes_on_the_results": {"notes": ["The cut breaks 14.0 Ho–In (3.29 Å), 10.5 Cu–In (2.71 to 2.81 Å), 10.5 Ho–Cu (2.96 to 3.05 Å) and 7.0 In–In (3.30 Å) bonds per nm², for the two new faces together.", "Another cut of this face gives 1.44 J/m²."]}, "run_times": {"this_property": ["The learned potential PET-OMat, first guess at the structure, which DFT may not use (9 atoms): 9 s on 4 vCPUs (AMD EPYC).", "The learned potential PET-OMat, screening and relaxations of candidate slabs, 3 runs (at most 112 atoms): from 28 s (1 face) to 3.9 min (10 faces) on 16 vCPUs (AMD EPYC), summing to 5.1 min.", "Our DFT code, r²SCAN relaxation in a fixed cell, 4 runs (cell with vacuum): from 28 s (27 atoms, 25 k-points, 4 steps) to 2.4 min (36 atoms, 25 k-points, 5 steps) on 16 vCPUs (AMD EPYC), summing to 4.8 min.", "Our DFT code, r²SCAN single point, 5 runs: from 41 s (27 atoms, 64 k-points, cell with vacuum) to 88 s (36 atoms, 49 k-points, cell with vacuum) on 16 vCPUs (AMD EPYC), summing to 5.4 min.", "Our DFT code, r²SCAN single point, 3 runs (9 atoms): from 37 s (1,088 k-points) to 2.7 min (1,320 k-points) on 4 vCPUs (AMD EPYC), summing to 6.0 min.", "Together these used 4.5 vCPU-hours.", "These runs were for 4 cuts of its faces together."]}}